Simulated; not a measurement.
{"formula": "Tl4PbSe3", "space_group": "I4/mcm", "property": "relaxed structure and formation energy", "method": {"name": "r²SCAN+rVV10", "program": "dft", "known_error": "On compounds with a large volume per atom in our tests, it missed measured formation enthalpies by 0.06 eV per atom and volumes by 1.7% on average. Its competing phases and elements may have used any of our builds. Put on one zero, their energies agreed within 0.13 meV per atom in nine of ten, but about one magnetic run in fifty ended in another state."}, "notes": ["A learned potential took the relaxation's first steps, and DFT finished it. No distortion of lower symmetry was looked for, except any that an order of spins or orbitals brings, so the crystal may be unstable against one.", "The hull is built from a list of measured and predicted phases of these elements, in the same method. Most of those were relaxed by a learned potential and then loosely by DFT, which in a few left the potential's cell as it was.", "Without spin–orbit coupling, which lowers free atoms of Tl, Pb, Bi and Po, the cohesive energy is too high.", "A label such as Se1 counts that element's sites, in the structure's order.", "The formation energy is relative to hcp Tl, fcc Pb and trigonal Se.", "A real form can lie above another if it is made at high pressure or temperature. DFT can also misrank two forms, as r²SCAN puts rutile above anatase, and hcp Co above bcc.", "Without spin–orbit coupling, the gap in r²SCAN+rVV10 of a compound of Pb, Bi or Po can be far wider than the real one, as it is in PbTe and Bi₂Te₃."], "caution": "Some of these results are doubtful; see the notes after them.", "values": {"formation_energy_eV_per_atom": -0.479, "energy_above_hull_meV_per_atom": 8, "cohesive_energy_eV_per_atom": 3.06, "band_gap_eV": 0.06, "gap_is_direct": true, "least_direct_gap_eV": 0.06, "density_g_per_cm3": 9.27, "volume_Å3_per_atom": 28.25, "magnetic_order": "none", "formation_energy_with_spin_orbit_eV_per_atom": -0.402, "band_gap_with_spin_orbit_eV": 0.0, "states_at_fermi_level_with_spin_orbit_per_eV_per_atom": null, "dimensions_of_bonding": 3, "is_polar": false, "nearest_neighbours_Å": {"Tl–Se": 2.99, "Pb–Se": 3.15}, "neighbours": {"Tl": "5 Se (1 at 2.99, 2 at 3.32 and 2 at 3.44 Å) and 4 Tl (1 at 3.38, 2 at 3.43 and 1 at 3.55 Å)", "Pb": "6 Se (2 at 3.15 and 4 at 3.16 Å) [PbSe₆ octahedron]", "Se1": "2 Pb at 3.15 Å and 8 Tl at 3.44 Å", "Se2": "6 Tl (2 at 2.99 and 4 at 3.32 Å) and 2 Pb at 3.16 Å"}, "shortest_distances_of_other_pairs_Å": {"Tl–Pb": 3.79}, "lowest_mixture_of_other_formulas": [{"formula": "Tl2Se", "space_group": "P3", "share_of_atoms": 0.75, "formation_energy_eV_per_atom": -0.424, "structure_is_by_analogy": true}, {"formula": "PbSe", "space_group": "Fm-3m", "share_of_atoms": 0.25, "formation_energy_eV_per_atom": -0.669, "structure_is_from": "the Materials Project"}], "energy_above_that_mixture_meV_per_atom": 6}, "measured": ["Measured on Tl4PbSe3 (tetragonal, P4/ncc): band gap 0.34 eV (single crystal, ellipsometry / UV-vis diffuse reflectance).", "Measured on Tl4PbSe3 (tetragonal, P4/ncc): density 9.067 g/cm³ (calculated from lattice parameters, X-ray).", "Measured on Tl4PbSe3 (tetragonal, P4/ncc): density 9.05 g/cm³ (experimental density)."], "structure": {"cell": {"a": 8.469, "c": 12.605}, "sites": [["Tl", "16l", 0.1483, 0.6483, 0.1572], ["Pb", "4c", 0, 0, 0], ["Se", "4a", 0, 0, 0.25], ["Se", "8h", 0.3349, 0.8349, 0]], "relaxed_in": "r²SCAN+rVV10", "before_relaxation": {"source": "a calculated one from the Materials Project", "space_group": "I4/mcm", "cell": {"a": 8.549, "c": 13.089}, "sites": [["Tl", "16l", 0.1512, 0.6512, 0.1554], ["Pb", "4c", 0, 0, 0], ["Se", "4a", 0, 0, 0.25], ["Se", "8h", 0.3369, 0.8369, 0]]}}, "notes_on_the_results": {"notes": ["The values with spin–orbit coupling rest on a further run, with no atom moved. All the others leave it out. In our tests on four compounds of Pb, formation energies lay 0.12 eV per atom below measured enthalpies on average without the coupling, and 0.03 below with it. Its states at the Fermi level have no value with spin–orbit coupling, since the mesh of k-points doesn't resolve so few.", "With a gap as narrow as this crystal's, r²SCAN+rVV10 can put the wrong valley lowest, as it does in Ge.", "Through its 5 Se, Tl shares faces with 1 Tl and 2 Pb, edges with 7 Tl, and corners with 12 Tl (Tl–Se–Tl 60 to 147°) and 4 Pb. Through its 6 Se, Pb shares faces with 8 Tl, and corners with 16 Tl and 6 Pb (Pb–Se–Pb 143 to 180°).", "The crystal lies 8 meV per atom above another structure of this formula, one from the Materials Project in space group P4/ncc. That structure has a formation energy of −0.488 eV per atom and 28.8 Å³ per atom, and is listed with 32 atoms in its primitive cell. On its own mesh of k-points, that structure's gap is 0.3 eV in r²SCAN+rVV10 (a full calculation, which looks between those k-points, may find it up to 1 eV narrower, or closed). The Materials Project or the COD lists a sample in that space group.", "The relaxed crystal is itself among the listed phases, one from the Materials Project, and the Materials Project or the COD lists a sample in its space group.", "No moments survive from a start with parallel spins.", "The band gap is direct, at Γ.", "With spin–orbit coupling any gap is at most 0.02 eV."]}, "run_times": {"relaxation_and_ground_state": ["r²SCAN+rVV10 single point, 3 runs (16 atoms): from 12 s (75 k-points, light settings) to 17 s (75 k-points) on 4 vCPUs (AMD EPYC), summing to 45 s.", "r²SCAN+rVV10 single point (16 atoms, 75 k-points, spin-polarised, light settings): 10 s on 16 vCPUs (AMD EPYC).", "r²SCAN+rVV10 relaxation, 3 runs (16 atoms): from 12 s (200 k-points, 2 steps) to 18 s (75 k-points, 6 steps) on 16 vCPUs (AMD EPYC), summing to 43 s.", "r²SCAN+rVV10 single point with band energies, 3 runs (16 atoms, 5×5×5 k-mesh): from 8 s (bands at 3 k-points) to 17 s (bands at 59 k-points) on 16 vCPUs (AMD EPYC), summing to 33 s.", "r²SCAN+rVV10+SOC single point with band energies, 2 runs (16 atoms, 75 k-points): 24 s (bands at 9 k-points) and 97 s (with a search for the band edges over many further k-points) on 16 vCPUs (AMD EPYC).", "r²SCAN+rVV10+SOC single point with density of states (16 atoms, 75 k-points, 600-point k-mesh for the density of states): 3.8 min on 16 vCPUs (AMD EPYC).", "Together these used 2.0 vCPU-hours."]}}